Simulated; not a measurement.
{"formula": "AlSb", "space_group": "F-43m", "property": "band gap", "method": {"name": "HSE06, without phonons or spin–orbit coupling, but for the values that name the coupling", "program": "dft", "known_error": "In our tests on 150 semiconductors to which it gave 1 to 4 eV, HSE06 missed the measured gap by 0.3 eV on average, and was up to about 1 eV too narrow in ionic ones."}, "notes": ["HSE06's band edges were sought on its k-mesh, at points where the ground state's bands lie at or near their edges, and where its own levels pointed to a narrower gap. So a place that symmetry doesn't fix is usually taken from those bands, and is only rough.", "The change that spin–orbit coupling makes to the gap is from HSE06 made self-consistent with it.", "In our tests on 16 gaps under 4 eV, HSE06 with the coupling was 0.2 eV narrower than measured on average, and it can be 1 eV narrower in an ionic crystal.", "Coordinates of k are in the reciprocal axes of the conventional cell."], "values": {"band_gap_eV": 1.76, "gap_type": "indirect", "valence_top_at": "Γ", "conduction_bottom_at": "near k = (0.89, 0, 0)", "least_direct_gap_eV": 2.32, "least_direct_gap_at": "Γ", "band_gap_with_spin_orbit_eV": 1.54, "least_direct_gap_with_spin_orbit_eV": 2.09}, "measured": ["The measured band gap is 1.68 eV, at 27 K, taken here to be of the form with space group F-43m (quoted by Camargo-Martínez and Baquero, arXiv:1206.3780, 2012).", "The measured least direct gap is 2.39 eV, extrapolated to 0 K (quoted by Jiang et al., arXiv:1610.05784, 2016).", "A measured gap includes the effects of vibrations and of spin–orbit coupling, which usually narrow it, and an optical one is lower again by the exciton's binding. Where the gap is indirect, a value that isn't said to be direct or indirect may be the lowest direct gap.", "Measured: band gap 1.6 eV (zincblende, 0 K).", "Measured: band gap 1.58 eV (sphalerite, 300 K, indirect).", "Measured: smallest direct gap 2.2 eV (Gamma-point gap).", "Measured: smallest direct gap 2.22 eV (zincblende).", "Measured: smallest direct gap 2.3 eV."], "structure": {"cell": {"a": 6.159}, "sites": [["Al", "4a", 0, 0, 0], ["Sb", "4c", 0.25, 0.25, 0.25]], "relaxed_in": "r²SCAN+rVV10", "starting_structure": "a measured one from the Crystallography Open Database"}, "ground_state": {"method": "r²SCAN+rVV10", "program": "dft", "energy_above_hull_meV_per_atom": 0, "band_gap_eV": 1.44, "band_gap_with_spin_orbit_eV": 1.23, "magnetic_order": "none"}, "run_times": {"this_property": ["HSE06 single point with band energies, 2 runs (2 atoms): 11 s (4×4×4 k-mesh, bands at 1 k-point) and 43 s (6×6×6 k-mesh, bands at 3 k-points) on 16 vCPUs (Intel Xeon).", "HSE06+SOC single point with band energies (2 atoms, 4×4×4 k-mesh, bands at 1 k-point): 13 s on 16 vCPUs (Intel Xeon).", "Together these used 18 vCPU-minutes."]}}